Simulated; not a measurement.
{"formula": "TiS", "space_group": "Pnma", "property": "optical response and colour of a metal", "method": {"name": "r²SCAN", "program": "dft", "known_error": "In our tests on 21 metals, its reflectance near 633 nm missed the measured one by 4 percentage points in the median, but by 19 to 28 in copper, TiN and AuAl₂, and in an earlier test by 38 in VN."}, "notes": ["The spectrum is that of independent particles, without local fields or spin–orbit coupling. The free electrons' damping isn't calculated, but taken as 0.1 eV. The transitions between bands are smeared by 0.1 eV, and their lifetimes, which would smooth peaks and dips, are left out.", "A reflectance is a flat surface's at normal incidence, and the colour is that of its mirror reflection in daylight. They and ε are means over polarisations. The film is free-standing and has that mean ε, and the sunlight is AM1.5G. The sphere is far smaller than the wavelength, and a value for a range is a mean over photon energy.", "The lowest plasmon is taken as the first energy at which ε₁ rises through zero with an ε₂ under 2, or under 5 if that zero is sharp. The strongest peak of energy loss can lie far higher. Over 8 eV ε₁ often grazes zero, so the plasmon can be many eV wide, and another zero could have counted. Its energy hasn't been tested against measurement."], "structure": {"cell": {"a": 6.22, "b": 3.322, "c": 5.88}, "sites": [["Ti", "4c", 0.0038, 0.25, 0.2047], ["S", "4c", 0.2271, 0.25, 0.5833]], "relaxed_in": "r²SCAN", "starting_structure": "a calculated one from the Open Quantum Materials Database"}, "values": {"unscreened_plasma_energy_of_free_electrons_eV": 2.35, "least_unscreened_plasma_energy_over_polarisations_eV": 1.82, "polarisation_of_plasmon_and_onset": "along a", "lowest_plasmon_eV": 21.33, "interband_onset_eV": null, "reflectance_percent": {"450 nm": 47, "550 nm": 49, "633 nm": 49, "650 nm": 49}, "permittivity_at_633_nm": {"ε1": 0.69, "ε2": 16}, "interband_ε2": {"0.5 eV": 52, "0.75 eV": 45, "1 eV": 39, "1.25 eV": 25, "1.5 eV": 20, "2 eV": 16, "3 eV": 8.2, "5 eV": 6.0}, "colour_CIELAB": {"L*": 75, "a*": -1, "b*": 3, "C*": 3}, "sunlight_absorbed_by_an_opaque_piece_percent": 46, "daylight_through_a_10_nm_film_percent": 30, "width_of_hyperbolic_range_eV": 0.0, "absorption_of_a_small_sphere_in_water_um2_per_um3": {"400 to 700 nm": 21, "700 to 1350 nm": 6.2}, "mean_interband_ε2_from_800_to_2500_nm": 35}, "ground_state": {"method": "r²SCAN", "program": "dft", "energy_above_hull_meV_per_atom": 59, "magnetic_order": "none"}, "notes_on_the_results": {"notes": ["The free electrons' plasma energy is 2.35 eV (2.8 along a, 2.4 along b and 1.8 along c). The plasmon is given for light polarised along a, where the crystal conducts best. That polarisation's ε₁ first rises through zero at 1.26 eV, but with an ε₂ of 19 that is too damped to count as a plasmon. The lowest zero that is sharp, or has little loss, is the plasmon at 21.33 eV.", "Up to 8 eV, the mean ε₂ of the transitions between bands has a local peak of 8.7 at 7.0 eV. For light polarised along a, the ε₂ of the transitions between bands is already over 1 at 0.3 eV, the lowest energy that is looked at, so no onset is given. A clear window, in which it stays under 1 just above the plasmon, is looked for only where the plasmon lies under 5 eV.", "At 633 nm, by axis, ε is 2.6 + 13i along a, −0.71 + 14i along b and 0.21 + 20i along c. Depending on the polarisation, it reflects 44% along a, 49% along b and 54% along c, a contrast of 10 points.", "Between 0.5 and 5 eV, a small sphere of it in water absorbs with its most prominent peak at 3.37 eV, where its cross-section for each volume is 43 μm² per μm³ and ε is −1.6 + 6.1i for the polarisation that absorbs most. The sphere's plasmon needs ε₁ near −3.5 and a small ε₂.", "From 0.3 eV, the lowest energy that is looked at, to 3.65 eV, ε₁ is negative for one polarisation and positive for another, and that is the widest of several such stretches. But to count as hyperbolic it has to be larger in size than ε₂ in both, and no such range is 0.05 eV wide. Within that stretch it comes nearest at 1.02 eV, where ε is −3.6 + 25i along a, −14 + 46i along b and 14 + 45i along c.", "The remaining notes are on the crystal's structure and ground state.", "The crystal lies 59 meV per atom above another structure of this formula, one from the Materials Project in space group P-6m2."]}, "run_times": {"this_property": ["r²SCAN single point with independent-particle optics (8 atoms, 500 k-points, 96 bands, k·p interpolation between the k-points): 52 s on 4 vCPUs (AMD EPYC)."]}}